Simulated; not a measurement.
{"formula": "YIrGa2", "space_group": "Cmcm", "property": "Bader charges", "method": {"name": "r²SCAN, with Bader's analysis of the density", "program": "our DFT code", "known_error": "In our tests on over 100 crystals, our DFT code's and VASP's mean charges of an element differed by 0.01 e in the median, and by about 0.3 e at most, in perchlorates, where our DFT code's match a calculation with all the electrons."}, "notes": ["A Bader charge is not an oxidation state: in a salt it's usually smaller, and in an alloy it also counts how the atoms share the space.", "Our own script averages the atoms' charges, and gives any maximum of the density on a bond between two like atoms of a non-metal or metalloid to those atoms.", "Electrons between the atoms, as in an electride, count as an atom's unless the density has a maximum there.", "The values leave out spin–orbit coupling."], "values": {"mean_charges_e": {"Y": 1.73, "Ir": -1.71, "Ga": -0.01}, "mean_basin_volumes_Å3": {"Y": 15.0, "Ir": 24.6, "Ga": 16.7}}, "structure": {"cell": {"a": 4.276, "b": 10.164, "c": 6.726}, "sites": [["Y", "4c", 0, 0.0799, 0.25], ["Ir", "4c", 0, 0.7946, 0.25], ["Ga", "8f", 0, 0.3613, 0.0546]], "relaxed_in": "r²SCAN", "starting_structure": "a calculated one from the Alexandria database"}, "ground_state": {"method": "r²SCAN", "program": "our DFT code", "energy_above_hull_meV_per_atom": 18, "magnetic_order": "none"}, "notes_on_the_results": {"notes": ["The remaining notes are on the crystal's structure and ground state.", "The crystal's relaxation began in space group P2_1/m with 8 atoms in the primitive cell, and ended within 0.03 Å of the higher symmetry of space group Cmcm."]}, "run_times": {"this_property": ["Our DFT code, r²SCAN single point with Bader charges (8 atoms, 600 k-points): 30 s on 4 vCPUs (AMD EPYC)."]}}